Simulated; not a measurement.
{"material": "KTa₀.₇₅Nb₀.₂₅O₃/SrZrO₃ on PrScO₃(001)", "family": "junctions of perovskite oxides", "design": {"substrate": "PrScO3", "face": "001", "first": "KTa0.75Nb0.25O3", "second": "SrZrO3"}, "junction": "KTa₀.₇₅Nb₀.₂₅O₃/SrZrO₃ on PrScO₃(001)", "structure": "perovskite", "substrate": "PrScO₃", "face": "(001)", "method": {"program": "dft", "version": "0.2.0 for most permittivities and relaxations of superlattices", "settings": "PAW at 520 eV. Each layer is relaxed in r²SCAN as a strained bulk crystal. Its band edges are those of a dielectric-dependent hybrid, which is PBE0 with its share of exact exchange set once to the inverse of the layer's electronic permittivity in r²SCAN. r²SCAN adds the shifts from a finer k-mesh and from spin–orbit coupling. The potentials at the atoms of an r²SCAN superlattice line up the two layers, whose middles are held while the interfaces relax, and the barriers are the mean of its two interfaces'."}, "check_against_measurements": {"summary": "The barrier for holes was compared with five measured junctions (Schafranek et al., 2011; Treske et al., 2015; Baniecki et al., 2017; Kim et al., 2019; Hoffmann et al., 2026), which are too few for a verdict. Two of the five are photoemission values that their authors think 0.3 and 0.4 eV too small, and two more junctions were left out since laboratories disagree. Its mean error was 0.58 eV in a value, more than the measured values' mean size of 0.34 eV, and 0.43 eV in a change between two junctions, which beats predicting no change (0.73 eV) only through one of the five. Two barriers calculated as 1.1 eV were measured as 0.16 and 0.30 eV, and one calculated as −0.54 eV as 0.15 eV. HSE06, which hadn't been chosen beforehand, did better on the same five, with 0.37 eV in a value and 0.16 eV in a change. The barrier for electrons did worse than predicting no change, with a mean error of 1.2 eV on six junctions, whose values were derived from valence offsets and gaps, or from tunnelling fits that their authors call underestimates (Kim et al., 2017 and 2019; Cho et al., 2021). Alloys and the gaps are unchecked.", "properties": {"barrier for holes": {"bar": "missed, with too few cases, an error in a change of 0.43 eV, against a bar of 0.35 and 0.73 for predicting no change, and an error in a value of 0.58 eV, against a bar of 0.17", "least_change_taken_as_resolved": "0.75 eV"}}, "failed": {"barrier for electrons": "an error in a change of 0.83 eV, against a bar of 0.13 and 0.27 for predicting no change"}}, "warnings": "An alloy is one small ordered cell, the interfaces are undoped, and the atoms don't vibrate. Whether a layer could be grown, or would relax its strain, separate or take another structure, is untested. Each bulk layer keeps a centre of inversion, so a ferroelectric is calculated unpolarised. The superlattice's free planes can polarise. In five junctions with a titanate, barring their moves in the plane changed the r²SCAN line-up by up to 0.05 eV. Relaxed in the DFT code's r²SCAN, eleven alloys' lattice constants lay from 0.1% below to 0.8% above the interpolated ones, so an alloy's strains can be out by that much. Two B cations in equal amounts are in rock-salt order, whose gap may be far from a random alloy's. The layers share an AO plane at one interface and a BO₂ plane at the other, and the barriers are the mean of the two. Those planes leave no charge even where the cations' valences differ, so any electron gas is left out.", "definitions": "The barrier for electrons is the second layer's conduction edge less the first's, and that for holes is the first's valence edge less the second's. Of the four methods, the last is the result, and the only one that the check against measurements speaks of. The substrate only sets the lattice in the plane. Strain is positive under tension, against a lattice that in an alloy is interpolated linearly between calculated ones.", "barriers_from_the_first_layer_into_the_second_eV": {"r²SCAN": {"electrons": 1.853, "holes": 0.183}, "HSE06": {"electrons": 1.915, "holes": 0.223}, "dielectric-dependent hybrid": {"electrons": 2.022, "holes": 0.472}, "that hybrid with spin–orbit coupling": {"electrons": 2.063, "holes": 0.457}}, "calculated_alignment": "straddling (type I)", "layers": [{"material": "KTa₀.₇₅Nb₀.₂₅O₃", "is_an_ordered_model_of_an_alloy": true, "strains_along_the_cell_vectors_in_the_plane_percent": [1.12, 1.12], "principal_strains_in_the_plane_percent": [1.12, 1.12], "strain_along_the_growth_percent": -0.39, "mean_bonds_A": {"Ta–O": 2.007, "Nb–O": 2.01}, "mean_B_O_B_angles_degrees": {"in the plane": 180.0, "across the plane": 180.0}, "electronic_permittivity_r2scan": 5.15, "share_of_exact_exchange": 0.194, "orbitals_of_the_edges_r2scan": {"valence": {"O 2p": 1.0}, "conduction": {"Ta 5d": 0.435, "Nb 4d": 0.559}}, "gap_eV": {"r²SCAN": 2.22, "HSE06": 3.137, "dielectric-dependent hybrid": 3.402, "that hybrid with spin–orbit coupling": 3.356}, "structure_before_relaxing_A": {"symbols": ["O", "O", "O", "O", "O", "O", "O", "O", "O", "O", "O", "O", "Ta", "Ta", "Ta", "Nb", "K", "K", "K", "K"], "cell": [[5.708, 0.0, 0.0], [0.0, 5.708, 0.0], [0.0, 0.0, 7.930017]], "positions": [[1.2843, 1.5697, -0.198256], [4.1383, 1.2843, 0.198256], [1.5697, 4.4237, -0.198256], [4.4237, 4.1383, 0.198256], [0.285392, 0.0, 1.982504], [2.568608, 2.854, 1.982504], [1.2843, 1.5697, 4.163265], [4.1383, 1.2843, 3.766752], [1.5697, 4.4237, 4.163265], [4.4237, 4.1383, 3.766752], [-0.285392, 0.0, 5.947513], [3.139392, 2.854, 5.947513], [0.0, 0.0, 0.0], [2.854, 2.854, 0.0], [0.0, 0.0, 3.965009], [2.854, 2.854, 3.965009], [2.854, 0.0, 1.982504], [0.0, 2.854, 1.982504], [2.854, 0.0, 5.947513], [0.0, 2.854, 5.947513]]}, "structure_after_relaxing_A": {"symbols": ["O", "O", "O", "O", "O", "O", "O", "O", "O", "O", "O", "O", "Ta", "Ta", "Ta", "Nb", "K", "K", "K", "K"], "cell": [[5.708, 0.0, 0.0], [0.0, 5.708, 0.0], [1e-06, 1.6e-05, 7.951824]], "positions": [[1.427239, 1.427274, 7.951802], [4.280757, 1.427253, 1.9e-05], [1.427244, 4.280763, 7.951806], [4.280763, 4.280742, 2.2e-05], [6e-06, -1e-06, 1.987074], [2.853982, 2.853997, 1.987595], [1.424915, 1.424912, 3.975931], [4.283085, 1.42491, 3.975891], [1.424917, 4.283106, 3.975933], [4.283086, 4.283104, 3.975894], [5.707996, 1.6e-05, 5.96475], [2.854019, 2.854018, 5.96423], [0.0, -0.0, -0.0], [2.854, 2.854, -0.0], [1e-06, 8e-06, 3.975912], [2.854001, 2.854008, 3.975912], [2.85399, -1.4e-05, 1.991461], [2e-06, 2.853987, 1.991486], [2.854012, 3e-05, 5.960363], [-1e-06, 2.854028, 5.960339]]}}, {"material": "SrZrO₃", "is_an_ordered_model_of_an_alloy": false, "strains_along_the_cell_vectors_in_the_plane_percent": [-1.79, -1.79], "principal_strains_in_the_plane_percent": [-1.79, -1.79], "strain_along_the_growth_percent": 1.28, "mean_bonds_A": {"Zr–O": 2.088}, "mean_B_O_B_angles_degrees": {"in the plane": 153.5, "across the plane": 158.8}, "electronic_permittivity_r2scan": 4.25, "share_of_exact_exchange": 0.235, "orbitals_of_the_edges_r2scan": {"valence": {"O 2p": 0.977, "Zr 4p": 0.005, "Sr 5s": 0.009}, "conduction": {"O 2p": 0.026, "Zr 4d": 0.973}}, "gap_eV": {"r²SCAN": 4.257, "HSE06": 5.275, "dielectric-dependent hybrid": 5.896, "that hybrid with spin–orbit coupling": 5.876}, "structure_before_relaxing_A": {"symbols": ["O", "O", "O", "O", "O", "O", "O", "O", "O", "O", "O", "O", "Zr", "Zr", "Zr", "Zr", "Sr", "Sr", "Sr", "Sr"], "cell": [[5.708, 0.0, 0.0], [0.0, 5.708, 0.0], [0.0, 0.0, 8.309537]], "positions": [[1.2843, 1.5697, -0.207723], [4.1383, 1.2843, 0.207723], [1.5697, 4.4237, -0.207723], [4.4237, 4.1383, 0.207723], [0.285421, 0.0, 2.077384], [2.568579, 2.854, 2.077384], [1.2843, 1.5697, 4.362492], [4.1383, 1.2843, 3.947045], [1.5697, 4.4237, 4.362492], [4.4237, 4.1383, 3.947045], [-0.285421, 0.0, 6.232152], [3.139421, 2.854, 6.232152], [0.0, 0.0, 0.0], [2.854, 2.854, 0.0], [0.0, 0.0, 4.154768], [2.854, 2.854, 4.154768], [2.854, 0.0, 2.077384], [0.0, 2.854, 2.077384], [2.854, 0.0, 6.232152], [0.0, 2.854, 6.232152]]}, "structure_after_relaxing_A": {"symbols": ["O", "O", "O", "O", "O", "O", "O", "O", "O", "O", "O", "O", "Zr", "Zr", "Zr", "Zr", "Sr", "Sr", "Sr", "Sr"], "cell": [[5.708, 0.0, 0.0], [0.0, 5.708, 0.0], [0.0, 0.0, 8.3252]], "positions": [[1.163362, 1.690881, 8.031573], [4.017362, 1.163119, 0.293627], [1.690638, 4.544881, 8.031573], [4.544638, 4.017119, 0.293627], [0.378951, 0.093075, 2.0813], [2.475049, 2.947075, 2.0813], [1.163362, 1.690881, 4.456226], [4.017362, 1.163119, 3.868973], [1.690638, 4.544881, 4.456226], [4.544638, 4.017119, 3.868973], [5.329049, -0.093075, 6.2439], [3.232951, 2.760925, 6.2439], [0.0, 0.0, -0.0], [2.854, 2.854, -0.0], [0.0, 0.0, 4.1626], [2.854, 2.854, 4.1626], [2.879237, -0.167969, 2.0813], [-0.025237, 2.686031, 2.0813], [2.828763, 0.167969, 6.2439], [0.025237, 3.021969, 6.2439]]}}], "superlattice": {"thicknesses_A": {"KTa₀.₇₅Nb₀.₂₅O₃": 21.9, "SrZrO₃": 27.1}, "atoms_held": [1, 3, 6, 8, 11, 14, 17, 20, 23, 26, 29, 31, 34, 36, 39, 42, 45, 48, 51, 53, 56, 59, 63, 66, 70, 73, 76, 79, 82, 85, 89, 92, 95, 98, 102, 105, 108, 111, 115, 118], "structure_before_relaxing_A": {"symbols": ["O", "O", "O", "O", "O", "O", "O", "O", "O", "O", "O", "O", "O", "O", "O", "O", "O", "O", "O", "O", "O", "O", "O", "O", "O", "O", "O", "O", "O", "O", "O", "O", "O", "Ta", "Ta", "Ta", "Ta", "Ta", "Ta", "Ta", "Ta", "Nb", "Nb", "Nb", "K", "K", "K", "K", "K", "K", "K", "K", "K", "K", "K", "O", "O", "O", "O", "O", "O", "O", "O", "O", "O", "O", "O", "O", "O", "O", "O", "O", "O", "O", "O", "O", "O", "O", "O", "O", "O", "O", "O", "O", "O", "O", "O", "O", "O", "O", "O", "O", "O", "O", "Zr", "Zr", "Zr", "Zr", "Zr", "Zr", "Zr", "Zr", "Zr", "Zr", "Zr", "Zr", "Zr", "Sr", "Sr", "Sr", "Sr", "Sr", "Sr", "Sr", "Sr", "Sr", "Sr", "Sr", "Sr", "Sr"], "cell": [[5.708, 0.0, 0.0], [0.0, 5.708, 0.0], [3e-06, 4.4e-05, 48.924416]], "positions": [[1.42724, 1.427302, 48.924394], [1.427239, 1.427274, 7.951802], [1.42724, 1.42729, 15.903626], [4.280758, 1.427269, 7.951843], [4.280759, 1.427285, 15.903667], [1.427246, 4.280791, 48.924398], [1.427244, 4.280763, 7.951806], [1.427245, 4.280779, 15.90363], [4.280764, 4.280758, 7.951846], [4.280765, 4.280774, 15.90367], [6e-06, 5.707999, 1.987074], [7e-06, 1.5e-05, 9.938898], [8e-06, 3.1e-05, 17.890722], [2.853982, 2.853997, 1.987595], [2.853983, 2.854013, 9.939419], [2.853984, 2.854029, 17.891243], [1.424915, 1.424912, 3.975931], [1.424916, 1.424928, 11.927755], [1.424917, 1.424944, 19.879579], [4.283085, 1.42491, 3.975891], [4.283086, 1.424926, 11.927715], [4.283087, 1.424942, 19.879539], [1.424917, 4.283106, 3.975933], [1.424918, 4.283122, 11.927757], [1.424919, 4.283138, 19.879581], [4.283086, 4.283104, 3.975894], [4.283087, 4.28312, 11.927718], [4.283088, 4.283136, 19.879542], [5.707996, 1.6e-05, 5.96475], [5.707997, 3.2e-05, 13.916574], [2.854019, 2.854018, 5.96423], [2.85402, 2.854034, 13.916054], [2.854021, 2.85405, 21.867878], [-0.0, 0.0, -0.0], [1e-06, 1.6e-05, 7.951824], [2e-06, 3.2e-05, 15.903648], [2.854001, 2.854016, 7.951824], [2.854002, 2.854032, 15.903648], [1e-06, 8e-06, 3.975912], [2e-06, 2.4e-05, 11.927736], [3e-06, 4e-05, 19.87956], [2.854001, 2.854008, 3.975912], [2.854002, 2.854024, 11.927736], [2.854003, 2.85404, 19.87956], [2.85399, 5.707986, 1.991461], [2.853991, 5.708002, 9.943285], [2.853992, 1.8e-05, 17.895109], [2e-06, 2.853987, 1.991486], [3e-06, 2.854003, 9.94331], [4e-06, 2.854019, 17.895134], [2.854012, 3e-05, 5.960363], [2.854013, 4.6e-05, 13.912187], [5.707999, 2.854028, 5.960339], [5.708, 2.854044, 13.912163], [1e-06, 2.85406, 21.863987], [1.163365, 1.690925, 23.655189], [1.163365, 1.690925, 31.980389], [1.163365, 1.690925, 40.305589], [4.017365, 1.163163, 24.242443], [4.017365, 1.163163, 32.567643], [4.017365, 1.163163, 40.892843], [4.017362, 1.163119, 0.293627], [1.690641, 4.544925, 23.655189], [1.690641, 4.544925, 31.980389], [1.690641, 4.544925, 40.305589], [4.544641, 4.017163, 24.242443], [4.544641, 4.017163, 32.567643], [4.544641, 4.017163, 40.892843], [4.544638, 4.017119, 0.293627], [0.378954, 0.093119, 26.030116], [0.378954, 0.093119, 34.355316], [0.378954, 0.093119, 42.680516], [2.475052, 2.947119, 26.030116], [2.475052, 2.947119, 34.355316], [2.475052, 2.947119, 42.680516], [1.163365, 1.690925, 28.405042], [1.163365, 1.690925, 36.730242], [1.163365, 1.690925, 45.055442], [4.017365, 1.163163, 27.817789], [4.017365, 1.163163, 36.142989], [4.017365, 1.163163, 44.468189], [1.690641, 4.544925, 28.405042], [1.690641, 4.544925, 36.730242], [1.690641, 4.544925, 45.055442], [4.544641, 4.017163, 27.817789], [4.544641, 4.017163, 36.142989], [4.544641, 4.017163, 44.468189], [5.329052, 5.614969, 21.867516], [5.329052, 5.614969, 30.192716], [5.329052, 5.614969, 38.517916], [5.329052, 5.614969, 46.843116], [3.232954, 2.760969, 30.192716], [3.232954, 2.760969, 38.517916], [3.232954, 2.760969, 46.843116], [3e-06, 4.4e-05, 23.948816], [3e-06, 4.4e-05, 32.274016], [3e-06, 4.4e-05, 40.599216], [2.854003, 2.854044, 23.948816], [2.854003, 2.854044, 32.274016], [2.854003, 2.854044, 40.599216], [2.854, 2.854, 0.0], [3e-06, 4.4e-05, 28.111416], [3e-06, 4.4e-05, 36.436616], [3e-06, 4.4e-05, 44.761816], [2.854003, 2.854044, 28.111416], [2.854003, 2.854044, 36.436616], [2.854003, 2.854044, 44.761816], [2.87924, 5.540075, 26.030116], [2.87924, 5.540075, 34.355316], [2.87924, 5.540075, 42.680516], [5.682766, 2.686075, 26.030116], [5.682766, 2.686075, 34.355316], [5.682766, 2.686075, 42.680516], [2.828766, 0.168013, 21.867516], [2.828766, 0.168013, 30.192716], [2.828766, 0.168013, 38.517916], [2.828766, 0.168013, 46.843116], [0.02524, 3.022013, 30.192716], [0.02524, 3.022013, 38.517916], [0.02524, 3.022013, 46.843116]]}, "structure_after_relaxing_A": {"symbols": ["O", "O", "O", "O", "O", "O", "O", "O", "O", "O", "O", "O", "O", "O", "O", "O", "O", "O", "O", "O", "O", "O", "O", "O", "O", "O", "O", "O", "O", "O", "O", "O", "O", "Ta", "Ta", "Ta", "Ta", "Ta", "Ta", "Ta", "Ta", "Nb", "Nb", "Nb", "K", "K", "K", "K", "K", "K", "K", "K", "K", "K", "K", "O", "O", "O", "O", "O", "O", "O", "O", "O", "O", "O", "O", "O", "O", "O", "O", "O", "O", "O", "O", "O", "O", "O", "O", "O", "O", "O", "O", "O", "O", "O", "O", "O", "O", "O", "O", "O", "O", "O", "Zr", "Zr", "Zr", "Zr", "Zr", "Zr", "Zr", "Zr", "Zr", "Zr", "Zr", "Zr", "Zr", "Sr", "Sr", "Sr", "Sr", "Sr", "Sr", "Sr", "Sr", "Sr", "Sr", "Sr", "Sr", "Sr"], "cell": [[5.708, 0.0, 0.0], [0.0, 5.708, 0.0], [3e-06, 4.4e-05, 48.924416]], "positions": [[1.409186, 1.367417, 48.648746], [1.427239, 1.427274, 7.951802], [1.405736, 1.420216, 15.894563], [4.280758, 1.427269, 7.951843], [4.261923, 1.436535, 15.910418], [1.360099, 4.303514, 48.646702], [1.427244, 4.280763, 7.951806], [1.407109, 4.290199, 15.891483], [4.280764, 4.280758, 7.951846], [4.261731, 4.273728, 15.90828], [0.087442, 5.705316, 1.9555], [7e-06, 1.5e-05, 9.938898], [0.000643, -0.006553, 17.886852], [2.817103, 2.851165, 2.041503], [2.853983, 2.854013, 9.939419], [2.796604, 2.856856, 17.878247], [1.443493, 1.431718, 4.001673], [1.424916, 1.424928, 11.927755], [1.433901, 1.388774, 19.947586], [4.315065, 1.409886, 3.95496], [4.283086, 1.424926, 11.927715], [4.260245, 1.430468, 19.820905], [1.445443, 4.280221, 4.001937], [1.424918, 4.283122, 11.927757], [1.424501, 4.314006, 19.950748], [4.315141, 4.300931, 3.956374], [4.283087, 4.28312, 11.927718], [4.234859, 4.308692, 19.847441], [5.713375, 0.00114, 5.96186], [5.707997, 3.2e-05, 13.916574], [2.8809, 2.853672, 5.978225], [2.85402, 2.854034, 13.916054], [2.948068, 2.800958, 21.806259], [-0.024287, 0.016729, -0.022], [1e-06, 1.6e-05, 7.951824], [0.094415, 0.002623, 15.898519], [2.854001, 2.854016, 7.951824], [2.945242, 2.85747, 15.902094], [-0.114849, 0.003214, 3.982743], [2e-06, 2.4e-05, 11.927736], [0.102514, 0.014839, 19.881663], [2.712653, 2.857235, 3.974953], [2.854002, 2.854024, 11.927736], [2.981318, 2.873809, 19.878773], [2.831637, 5.719417, 1.997031], [2.853991, 5.708002, 9.943285], [2.899046, 0.008462, 17.859793], [-0.055693, 2.864443, 1.99807], [3e-06, 2.854003, 9.94331], [0.058135, 2.859657, 17.880581], [2.829255, 0.001737, 5.974464], [2.854013, 4.6e-05, 13.912187], [5.669156, 2.855093, 5.972851], [5.708, 2.854044, 13.912163], [5.748417, 2.887395, 21.899372], [1.186551, 1.676493, 23.893991], [1.163365, 1.690925, 31.980389], [1.159982, 1.692266, 40.313952], [4.030157, 1.159835, 24.087233], [4.017365, 1.163163, 32.567643], [4.009488, 1.154715, 40.883515], [4.356549, 1.433736, -0.038366], [1.767543, 4.600786, 23.715882], [1.690641, 4.544925, 31.980389], [1.692863, 4.547416, 40.312266], [4.527388, 4.04561, 24.246901], [4.544641, 4.017163, 32.567643], [4.55222, 4.008491, 40.882351], [4.278224, 4.36062, -0.04353], [0.330717, 0.045749, 26.040472], [0.378954, 0.093119, 34.355316], [0.348168, 0.08272, 42.681244], [2.53019, 2.959133, 26.042809], [2.475052, 2.947119, 34.355316], [2.501691, 2.941279, 42.672664], [1.168818, 1.690277, 28.391045], [1.163365, 1.690925, 36.730242], [1.099736, 1.744815, 44.978607], [4.012988, 1.150538, 27.822258], [4.017365, 1.163163, 36.142989], [3.987548, 1.126625, 44.538074], [1.700823, 4.545751, 28.403843], [1.690641, 4.544925, 36.730242], [1.745929, 4.597875, 44.98424], [4.574069, 3.992035, 27.869086], [4.544641, 4.017163, 36.142989], [4.572154, 3.985716, 44.545008], [5.519632, 5.70294, 21.806519], [5.332615, 5.621625, 30.199103], [5.329052, 5.614969, 38.517916], [5.475025, 5.679105, 46.863928], [3.233554, 2.753991, 30.200091], [3.232954, 2.760969, 38.517916], [3.105047, 2.800534, 46.820804], [0.04533, -0.027911, 23.971008], [3e-06, 4.4e-05, 32.274016], [-0.005274, 0.000326, 40.593482], [2.840186, 2.84823, 23.984489], [2.854003, 2.854044, 32.274016], [2.858072, 2.854725, 40.5914], [2.843505, 2.872404, -0.033747], [-0.000808, -0.001808, 28.121839], [3e-06, 4.4e-05, 36.436616], [0.018259, -0.01584, 44.756233], [2.869193, 2.860009, 28.125129], [2.854003, 2.854044, 36.436616], [2.831797, 2.836574, 44.749178], [2.885039, 5.570976, 25.987496], [2.87924, 5.540075, 34.355316], [2.871851, 5.543581, 42.686319], [5.705472, 2.696922, 26.032992], [5.682766, 2.686075, 34.355316], [5.687279, 2.690174, 42.68813], [2.925694, 0.078081, 21.880693], [2.830495, 0.168831, 30.191942], [2.828766, 0.168013, 38.517916], [2.871956, 0.058949, 46.87627], [0.029044, 3.021033, 30.188521], [0.02524, 3.022013, 38.517916], [-0.036365, 2.906553, 46.876439]]}}, "run_times": ["r²SCAN relaxation of a strained layer in the DFT code, 4 runs (20 atoms): 27 to 76 s each on 16 vCPUs (AMD EPYC, Intel Xeon).", "r²SCAN bands and permittivity of a strained layer in the DFT code, 2 runs (20 atoms): 45 to 104 s each on 16 vCPUs (AMD EPYC, Intel Xeon).", "r²SCAN, HSE06, dielectric-dependent hybrid and spin–orbit levels of a strained layer in the DFT code, 2 runs (20 atoms): 86 to 104 s each on 16 vCPUs (AMD EPYC, Intel Xeon).", "r²SCAN relaxation of the superlattice (120 atoms): 670 s on 16 vCPUs (Intel Xeon)."]}